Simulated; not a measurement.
{"formula": "Mn3Cr(PO4)6", "space_group": "R3", "property": "effective masses", "method": {"name": "r²SCAN+U without spin–orbit coupling or phonons, as the bare bands' conductivity masses, averaged over each edge's carriers at 300 K", "program": "The DFT code and BoltzTraP2 26.3.1"}, "notes": ["A carrier's mass is the harmonic mean over directions.", "The distance to the next band is the least at one k-point, among the states within 0.1 eV of the edge.", "A density-of-states mass is that of one band with both spins which would hold as many carriers.", "The moments are held in their order, which a real crystal may have lost at 300 K. Another order, even of nearly the same energy, can halve or double a heavy mass.", "These masses can depend strongly on the U, and with the same U two codes differed by a quarter in one of our tests. Real carriers in such a crystal may hop as small polarons, which are left out.", "Coordinates of k are in the reciprocal axes of the conventional cell.", "The remaining notes are on the crystal's structure and ground state.", "In our tests on oxides, the gap in r²SCAN with a U missed measured ones by 0.5 eV on average, and was about as often too wide as too narrow.", "r²SCAN+U can choose the wrong magnetic order, or give one to a crystal that really has none."], "caution": "Some of these results are doubtful; see the notes after them.", "structure": {"cell": {"a": 8.093, "c": 21.355}, "sites": [["Mn", "3a", 0, 0, 0], ["Mn", "3a", 0, 0, 0.2152], ["Mn", "3a", 0, 0, 0.5082], ["Cr", "3a", 0, 0, 0.7213], ["P", "9b", 0.0004, 0.7216, 0.1116], ["P", "9b", 0.002, 0.2859, 0.6091], ["O", "9b", -0.0001, 0.8089, 0.0488], ["O", "9b", 0.0313, 0.1983, 0.9484], ["O", "9b", 0.0857, 0.2179, 0.5573], ["O", "9b", 0.0927, 0.2234, 0.265], ["O", "9b", 0.1474, 0.4818, 0.3381], ["O", "9b", 0.1621, 0.6839, 0.4371], ["O", "9b", 0.1983, 0.7519, 0.1234], ["O", "9b", 0.202, 0.7528, 0.8309]], "relaxed_in": "r²SCAN+U (U = 1.7 eV on Mn and 1 eV on Cr)", "starting_structure": "a calculated one from the Alexandria database"}, "values": {"electron_mass_mₑ": 5.2, "electron_masses_by_direction_mₑ": {"in the ab plane": 5.4, "along c": 4.9}, "electron_density_of_states_mass_mₑ": 6.6, "effective_density_of_conduction_states_at_300_K_per_cm3": 4.3e+20, "conduction_bottom_at": "near k = (0.02, 0.02, 0.11)", "distance_to_the_next_conduction_band_of_its_spin_eV": 0.0, "distance_to_the_conduction_bottom_of_the_other_spin_eV": 1.1, "hole_mass_mₑ": 9.8, "hole_masses_by_direction_mₑ": {"in the ab plane": 12, "along c": 7.2}, "hole_density_of_states_mass_mₑ": 11, "effective_density_of_valence_states_at_300_K_per_cm3": 9.4e+20, "valence_top_at": "near k = (0.55, −0.35, 0.52)", "distance_to_the_next_valence_band_of_its_spin_eV": 0.0, "distance_to_the_valence_top_of_the_other_spin_eV": 0.04}, "ground_state": {"method": "r²SCAN+U", "program": "dft", "energy_above_hull_meV_per_atom": 69, "magnetic_order": "ferromagnetic", "kind_of_order_is_decided_in_this_method": false}, "notes_on_the_results": {"notes": ["HSE06 puts the conduction bottom near k = (0.55, −0.35, 0.52), so the electrons' masses may differ from these.", "The gap of these bands, 0.41 eV, is well under HSE06's, 1.05, but HSE06 can overstate the gaps of such compounds, so either may be the nearer.", "The real crystal may be a metal, without these band edges.", "The remaining notes are on the crystal's structure and ground state.", "The magnetic order is undecided, since the lowest states are too close to rank with confidence."], "on_the_method": {"known_error": "We have no test on magnets or on bands as narrow as its electrons' and holes', whose masses depend strongly on the functional and the U, and whose real carriers often hop as small polarons."}}, "run_times": {"this_property": ["r²SCAN+U single point with band energies, 6 runs (34 atoms, 128 k-points, spin-polarised): from 32 s (bands at 1 k-point) to 4.7 min (bands at 320 k-points) on 16 vCPUs (AMD EPYC), summing to 15 min.", "BoltzTraP2, band interpolation and Boltzmann transport (34 atoms, 20 bands, 439 irreducible k-points): 8 s on 4 vCPUs (AMD EPYC).", "Together these used 4.0 vCPU-hours."]}}